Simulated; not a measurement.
{"formula": "GeTaF7", "space_group": "P2_1", "property": "electric field gradients and quadrupole couplings", "method": {"name": "r²SCAN+rVV10", "program": "dft", "known_error": "In our tests on 74 crystals, 83 quadrupole couplings of various elements lay typically 10% from the measured ones, and within 25% four times in five, though small ones can be far off."}, "notes": ["The gradients are for atoms at rest. Vzz is the tensor's principal value of largest size. A coupling is the size of eQVzz/h, for the isotope's tabulated quadrupole moment Q (Stone, IAEA, INDC(NDS)-0833, 2021). A site's number counts its element's sites in the structure's order.", "Spin–orbit coupling is left out, which can move the gradients at and beside Ta. In our tests it moved some heavy elements' by next to nothing, and Bi's in Bi₂Se₃ by over half.", "The remaining notes are on the crystal's structure and ground state.", "The gap of a halide in r²SCAN+rVV10 is typically 25 to 35% too narrow, by our tests."], "structure": {"cell": {"a": 4.871, "b": 7.359, "c": 6.556, "beta": 93.13}, "sites": [["Ge", "2a", 0.0981, 0, 0.1735], ["Ta", "2a", 0.4568, 0.4606, 0.2991], ["F", "2a", 0.1553, 0.4478, 0.4634], ["F", "2a", 0.1969, 0.6088, 0.137], ["F", "2a", 0.2188, 0.2554, 0.1529], ["F", "2a", 0.306, 0.7593, 0.6815], ["F", "2a", 0.3282, 0.1691, 0.6996], ["F", "2a", 0.3783, 0.9759, 0.403], ["F", "2a", 0.3959, 0.9479, -0.0052]], "relaxed_in": "r²SCAN+rVV10", "starting_structure": "a guess, made by putting other elements into another crystal's structure, and relaxing or resizing it with learned potentials"}, "values": {"sites": {"Ge": {"Vzz_1e21_V_per_m2": -11.1, "asymmetry": 0.15, "Vzz_axis": "at 48° to its shortest bond (to F)", "isotope": "73Ge", "quadrupole_coupling_size_MHz": 52.7, "highest_NQR_line_MHz": 8.76}, "Ta": {"Vzz_1e21_V_per_m2": 29.0, "asymmetry": 0.52, "isotope": "181Ta", "quadrupole_coupling_size_MHz": 2226, "highest_NQR_line_MHz": 464}, "F1": {"Vzz_1e21_V_per_m2": 8.3, "asymmetry": 0.49}, "F2": {"Vzz_1e21_V_per_m2": 8.0, "asymmetry": 0.67}, "F3": {"Vzz_1e21_V_per_m2": 13.3, "asymmetry": 0.33}, "F4": {"Vzz_1e21_V_per_m2": 7.33, "asymmetry": 0.52}, "F5": {"Vzz_1e21_V_per_m2": 6.78, "asymmetry": 0.57}, "F6": {"Vzz_1e21_V_per_m2": 15.0, "asymmetry": 0.08}, "F7": {"Vzz_1e21_V_per_m2": 14.0, "asymmetry": 0.27}}}, "ground_state": {"method": "r²SCAN+rVV10", "program": "dft", "energy_above_hull_meV_per_atom": 0, "magnetic_order": "none"}, "notes_on_the_results": {"notes": ["By Löwdin's projections, Ge's p orbital along the axis of Vzz holds 0.47 electrons, and the two across it 0.30 each on average. These counts move charge from anions to cations, so they compare only between sites with like neighbours, and to about 0.03 electron. In our tests an imbalance of under 0.2 electron followed the gradient poorly."]}, "run_times": {"this_property": ["r²SCAN+rVV10 single point with electric field gradients (18 atoms, 180 k-points): 13 s on 16 vCPUs (AMD EPYC).", "r²SCAN+rVV10 single point (18 atoms, 180 k-points): 19 s on 16 vCPUs (AMD EPYC).", "Together these used 8.5 vCPU-minutes."]}}